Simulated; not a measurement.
{"pair": "Tc–Lu", "atomic_numbers": [43, 71], "series": ["Short-range repulsion between Tc and another atom", "Short-range repulsion between Lu and another atom"], "about": "The energy of two neutral atoms as they're pushed together, over that of the separate atoms in the same method. It sets how an ion scatters and slows in plasma etching, sputtering and implantation. Each value is that of the lowest electronic state found with the nuclei at rest. A real collision can be too fast to stay in that state, and can eject electrons, and in a solid the neighbours change the last few eV.", "method": "All-electron calculations in PySCF, spin-unrestricted, with scalar relativity (spin-free X2C), Gaussian nuclei, density fitting and no spin–orbit coupling. The basis is Dyall's uncontracted all-electron triple-zeta one, to which we added even-tempered diffuse functions, and d and f functions in its gaps. It has no counterpoise correction. Of the functionals, r²SCAN is the main one, and only ωB97M-V has a term for dispersion.", "search": "At each distance r²SCAN searched the spins and the numbers of filled σ, π, δ and φ orbitals, in the like double-zeta basis, with real orbitals and the symmetry C2v. It moved one electron at a time, tried the neighbouring distances' configurations and orbitals, and tried opposite spins on the two atoms. The other methods ranked up to twelve of its configurations within 2 eV of its lowest, in that basis. Its own lowest few and each of theirs were then run in the triple-zeta basis, where each method gives its lowest. They all start from r²SCAN's orbitals, so they can miss a state that it puts higher or lacks, as where Hartree–Fock would part the two spins further, or slide into another of the same symmetry. No solution's stability was tested, so one may be a saddle point, and too high. For each free atom, up to eight within 2 eV were run in every method. A d-block atom was also run from every high-spin filling of its s and d orbitals, and of their hybrids. Under about 100 eV, Hartree–Fock then made a like search of its own for the pair, and gives the lower of its two results. MP2 and CCSD(T) weren't run on that search's states. Since r²SCAN doesn't keep Tc's d⁵s², every method, with MP2 and CCSD(T), was also run under about 15 eV from the free atoms' Hartree–Fock orbitals, with Tc in that state and any spins opposed, and gives its lowest result.", "correlated_methods": "CCSD(T) is unrestricted MP2 in the triple-zeta basis, plus the difference between CCSD(T) and MP2 in the double-zeta one, without its highest empty orbitals. For the pair it's the lowest over the configurations that are lowest in r²SCAN, ωB97M-V or MP2. A run with an amplitude over 0.6 has broken down, and isn't counted, for the pair or for an atom. CCSD(T) also needs the same Hartree–Fock determinant in both bases. So under 100 eV it isn't given where a jump in the difference between their MP2 correlation energies suggests otherwise, as at about 0.2% of points. MP2 and CCSD(T) correlate the outer 40 of the 114 electrons, and are given only at distances where a gap still lies between those and the rest. In MP2 tests of four heavy pairs that freeze shallow shells, that raised the repulsion by up to 4% at 20 to 110 eV, and by up to 16% at a few eV.", "formulas": "ZBL, Kr–C and Molière aren't calculations of this pair. They're the general screened Coulomb formulas that simulators of sputtering and implantation use, with the last two on Firsov's screening length, as in SDTrimSP's manual (Mutzke et al., report IPP 2019-02).", "numerical_checks": "A sample of 89 pairs was searched again, about twice as widely. Atoms with open d shells are the hardest to search, and there is one such atom in 39 of those pairs, and two in 14. Of the sample's 1845 distances, the second search was over 0.05 eV lower at 5 (at worst by 0.08 eV, for Mg–La at 2.2 Å, or 4% of its energy of 2.11 eV), and the first at 4 (at worst by 0.12 eV, for Br–Zr at 2 Å, or 7.1% of its energy of -1.67 eV). At 24 test geometries of 12 pairs, a much finer grid, exact integrals on the same density, and dropping fewer nearly dependent functions each moved r²SCAN's repulsion by at most 0.004 eV, and at most 0.7%.", "lab_check": "This sort of pair hasn't been checked against measurements, which we have only for pairs of noble gases. Pairs of noble gases missed our check against 26 curves of 14 pairs, which were fitted to the scattering of fast beams between 1954 and 1974, and mostly come from one review (Leonas, Sov. Phys. Usp. 15, 266 (1973)). At the middles of those curves, from 0.4 to 78 eV, r²SCAN's closest approach is off by a mean 5.4% (the mark was 5%, the signed mean is +3.7% and the worst 13%), CCSD(T)'s by 5.4% and the ZBL formula's by 9.7%. In its changes between pairs, of a mean 0.61 Å, r²SCAN is off by 21% (the mark was a third), with the right sign in 219 of the 222 over 0.1 Å.", "doubts": ["Some of these results are doubtful; see the notes after them."], "free_atoms_in_r²SCAN": {"Tc": {"spin": 5, "highest_filled_level_eV": -3.62}, "Lu": {"spin": 1, "highest_filled_level_eV": -2.62}}, "energies_eV": [{"distance_Å": 0.35, "r²SCAN": 10210.9, "LDA": 10190.3, "PBE0": 10205.4, "ωB97M-V": 10210.9, "Hartree–Fock": 10213.7, "ZBL": 11218.1, "Kr–C": 10098.0, "Molière": 11556.5}, {"distance_Å": 0.4, "r²SCAN": 6983.7, "LDA": 6965.9, "PBE0": 6979.6, "ωB97M-V": 6984.2, "Hartree–Fock": 6989.4, "MP2": 6986.7, "CCSD(T)": 6988.1, "ZBL": 7709.5, "Kr–C": 6873.5, "Molière": 8229.2}, {"distance_Å": 0.45, "r²SCAN": 4889.3, "LDA": 4874.4, "PBE0": 4885.8, "ωB97M-V": 4889.2, "Hartree–Fock": 4893.7, "MP2": 4890.4, "CCSD(T)": 4891.7, "ZBL": 5448.8, "Kr–C": 4806.2, "Molière": 5982.7}, {"distance_Å": 0.5, "r²SCAN": 3431.4, "LDA": 3419.7, "PBE0": 3428.7, "ωB97M-V": 3431.3, "Hartree–Fock": 3433.0, "MP2": 3428.9, "CCSD(T)": 3430.6, "ZBL": 3939.4, "Kr–C": 3436.2, "Molière": 4416.3}, {"distance_Å": 0.6, "r²SCAN": 1790.3, "LDA": 1782.3, "PBE0": 1789.1, "ωB97M-V": 1790.9, "Hartree–Fock": 1792.7, "MP2": 1785.6, "CCSD(T)": 1788.4, "ZBL": 2170.4, "Kr–C": 1851.7, "Molière": 2486.0}, {"distance_Å": 0.7, "r²SCAN": 1009.1, "LDA": 1002.7, "PBE0": 1008.7, "ωB97M-V": 1010.3, "Hartree–Fock": 1013.8, "MP2": 1004.7, "CCSD(T)": 1008.2, "ZBL": 1260.5, "Kr–C": 1052.3, "Molière": 1442.5}, {"distance_Å": 0.8, "r²SCAN": 587.6, "LDA": 582.2, "PBE0": 587.5, "ωB97M-V": 588.9, "Hartree–Fock": 593.9, "MP2": 583.1, "CCSD(T)": 587.2, "ZBL": 761.5, "Kr–C": 621.2, "Molière": 855.0}, {"distance_Å": 0.9, "r²SCAN": 344.4, "LDA": 340.0, "PBE0": 344.7, "ωB97M-V": 345.9, "Hartree–Fock": 351.8, "MP2": 339.8, "CCSD(T)": 344.5, "ZBL": 474.7, "Kr–C": 376.9, "Molière": 514.9}, {"distance_Å": 1.0, "r²SCAN": 203.5, "LDA": 199.8, "PBE0": 204.0, "ωB97M-V": 205.0, "Hartree–Fock": 211.4, "MP2": 198.9, "CCSD(T)": 204.0, "ZBL": 303.8, "Kr–C": 233.3, "Molière": 314.0}, {"distance_Å": 1.1, "r²SCAN": 121.3, "LDA": 118.0, "PBE0": 121.9, "ωB97M-V": 122.8, "Hartree–Fock": 129.5, "MP2": 117.0, "CCSD(T)": 122.0, "ZBL": 199.0, "Kr–C": 146.6, "Molière": 193.4}, {"distance_Å": 1.2, "r²SCAN": 72.35, "LDA": 69.35, "PBE0": 73.01, "ωB97M-V": 73.79, "Hartree–Fock": 80.71, "MP2": 68.37, "CCSD(T)": 73.23, "ZBL": 133.0, "Kr–C": 93.21, "Molière": 120.2}, {"distance_Å": 1.3, "r²SCAN": 42.61, "LDA": 39.75, "PBE0": 43.23, "ωB97M-V": 43.93, "Hartree–Fock": 50.9, "MP2": 38.95, "CCSD(T)": 43.5, "ZBL": 90.63, "Kr–C": 59.78, "Molière": 75.15}, {"distance_Å": 1.4, "r²SCAN": 24.34, "LDA": 21.58, "PBE0": 24.91, "ωB97M-V": 25.54, "Hartree–Fock": 32.43, "MP2": 20.93, "CCSD(T)": 25.17, "ZBL": 62.81, "Kr–C": 38.62, "Molière": 47.29}, {"distance_Å": 1.5, "r²SCAN": 13.22, "LDA": 10.54, "PBE0": 13.72, "ωB97M-V": 14.28, "Hartree–Fock": 21.04, "MP2": 9.933, "CCSD(T)": 13.91, "ZBL": 44.21, "Kr–C": 25.1, "Molière": 29.91}, {"distance_Å": 1.6, "r²SCAN": 6.633, "LDA": 4.036, "PBE0": 7.088, "ωB97M-V": 7.601, "Hartree–Fock": 13.55, "MP2": 3.415, "CCSD(T)": 7.163, "ZBL": 31.55, "Kr–C": 16.39, "Molière": 19.0}, {"distance_Å": 1.8, "r²SCAN": 0.155, "LDA": -1.911, "PBE0": 0.62, "ωB97M-V": 1.251, "Hartree–Fock": 6.055, "MP2": -1.332, "CCSD(T)": 0.82, "ZBL": 16.66, "Kr–C": 7.077, "Molière": 7.754}, {"distance_Å": 2.0, "r²SCAN": -2.007, "LDA": -4.026, "PBE0": -1.792, "ωB97M-V": -1.261, "Hartree–Fock": 2.666, "MP2": -3.145, "CCSD(T)": -1.67, "ZBL": 9.141, "Kr–C": 3.095, "Molière": 3.204}], "closest_approach": {"about": "The turning point of a head-on collision with that energy in the centre-of-mass frame, by interpolating each method's energies.", "values": [{"energy_eV": 1, "distance_Å": {"r²SCAN": 1.757, "LDA": 1.677, "PBE0": 1.781, "ωB97M-V": 1.813, "MP2": 1.675, "CCSD(T)": 1.791, "ZBL": 2.816, "Kr–C": 2.277, "Molière": 2.267}, "formulas'_errors_in_%_of_r²SCAN's_distance": {"ZBL": 60.3, "Kr–C": 29.6, "Molière": 29.0}, "of_the_methods_but_Hartree–Fock": {"spread_in_%_of_r²SCAN's_distance": 7.9, "against_ZBL": "all stop the atoms closer together"}}, {"energy_eV": 3, "distance_Å": {"r²SCAN": 1.686, "LDA": 1.623, "PBE0": 1.702, "ωB97M-V": 1.724, "Hartree–Fock": 1.971, "MP2": 1.61, "CCSD(T)": 1.708, "ZBL": 2.398, "Kr–C": 2.008, "Molière": 2.015}, "formulas'_errors_in_%_of_r²SCAN's_distance": {"ZBL": 42.3, "Kr–C": 19.1, "Molière": 19.5}, "of_the_methods_but_Hartree–Fock": {"spread_in_%_of_r²SCAN's_distance": 6.7, "against_ZBL": "all stop the atoms closer together"}}, {"energy_eV": 10, "distance_Å": {"r²SCAN": 1.543, "LDA": 1.507, "PBE0": 1.55, "ωB97M-V": 1.558, "Hartree–Fock": 1.674, "MP2": 1.499, "CCSD(T)": 1.551, "ZBL": 1.969, "Kr–C": 1.717, "Molière": 1.743}, "formulas'_errors_in_%_of_r²SCAN's_distance": {"ZBL": 27.7, "Kr–C": 11.3, "Molière": 13.0}, "of_the_methods_but_Hartree–Fock": {"spread_in_%_of_r²SCAN's_distance": 3.8, "against_ZBL": "all stop the atoms closer together"}}, {"energy_eV": 30, "distance_Å": {"r²SCAN": 1.363, "LDA": 1.348, "PBE0": 1.367, "ωB97M-V": 1.371, "Hartree–Fock": 1.418, "MP2": 1.344, "CCSD(T)": 1.369, "ZBL": 1.615, "Kr–C": 1.458, "Molière": 1.499}, "formulas'_errors_in_%_of_r²SCAN's_distance": {"ZBL": 18.5, "Kr–C": 7.0, "Molière": 10.0}, "of_the_methods_but_Hartree–Fock": {"spread_in_%_of_r²SCAN's_distance": 2.0, "against_ZBL": "all stop the atoms closer together"}}, {"energy_eV": 100, "distance_Å": {"r²SCAN": 1.137, "LDA": 1.131, "PBE0": 1.139, "ωB97M-V": 1.14, "Hartree–Fock": 1.154, "MP2": 1.129, "CCSD(T)": 1.139, "ZBL": 1.274, "Kr–C": 1.184, "Molière": 1.239}, "formulas'_errors_in_%_of_r²SCAN's_distance": {"ZBL": 12.0, "Kr–C": 4.1, "Molière": 8.9}, "of_the_methods_but_Hartree–Fock": {"spread_in_%_of_r²SCAN's_distance": 1.0, "against_ZBL": "all stop the atoms closer together"}}, {"energy_eV": 300, "distance_Å": {"r²SCAN": 0.926, "LDA": 0.923, "PBE0": 0.926, "ωB97M-V": 0.927, "Hartree–Fock": 0.931, "MP2": 0.923, "CCSD(T)": 0.926, "ZBL": 1.003, "Kr–C": 0.947, "Molière": 1.009}, "formulas'_errors_in_%_of_r²SCAN's_distance": {"ZBL": 8.3, "Kr–C": 2.3, "Molière": 9.0}, "of_the_methods_but_Hartree–Fock": {"spread_in_%_of_r²SCAN's_distance": 0.4, "against_ZBL": "all stop the atoms closer together"}}, {"energy_eV": 1000, "distance_Å": {"r²SCAN": 0.702, "LDA": 0.7, "PBE0": 0.702, "ωB97M-V": 0.702, "Hartree–Fock": 0.702, "MP2": 0.701, "CCSD(T)": 0.701, "ZBL": 0.745, "Kr–C": 0.709, "Molière": 0.77}, "formulas'_errors_in_%_of_r²SCAN's_distance": {"ZBL": 6.2, "Kr–C": 1.1, "Molière": 9.7}, "of_the_methods_but_Hartree–Fock": {"spread_in_%_of_r²SCAN's_distance": 0.2, "against_ZBL": "all stop the atoms closer together"}}, {"energy_eV": 3000, "distance_Å": {"r²SCAN": 0.52, "LDA": 0.519, "PBE0": 0.52, "ωB97M-V": 0.52, "Hartree–Fock": 0.52, "MP2": 0.519, "CCSD(T)": 0.52, "ZBL": 0.544, "Kr–C": 0.521, "Molière": 0.567}, "formulas'_errors_in_%_of_r²SCAN's_distance": {"ZBL": 4.8, "Kr–C": 0.3, "Molière": 9.0}, "of_the_methods_but_Hartree–Fock": {"spread_in_%_of_r²SCAN's_distance": 0.1, "against_ZBL": "all stop the atoms closer together"}}]}, "momentum_transfer_cross_section": {"about": "The classical scattering integral of 1 − cos θ over the impact area, at that energy in the centre-of-mass frame, by our own quadrature. A calculated curve counts only where it's positive, so the pair's attraction is left out. The nuclear stopping is the energy that the moving atom loses to one at rest, integrated over the impact area, and so is that area times half its loss in a head-on collision. It's for the elements' mean masses, and leaves out electronic stopping.", "values": [{"energy_eV": 100, "area_Å²": {"r²SCAN": 4.58, "LDA": 4.53, "PBE0": 4.59, "ωB97M-V": 4.6, "MP2": 4.51, "CCSD(T)": 4.6, "ZBL": 5.86, "Kr–C": 4.99, "Molière": 5.39}, "formulas'_errors_in_%_of_r²SCAN's_area": {"ZBL": 28.0, "Kr–C": 9.0, "Molière": 17.8}, "nuclear_stopping": {"Tc on Lu": {"energy_in_the_laboratory_eV": 156, "eV_Å²": {"r²SCAN": 329.0, "ZBL": 421.0}}, "Lu on Tc": {"energy_in_the_laboratory_eV": 279, "eV_Å²": {"r²SCAN": 587.0, "ZBL": 752.0}}}}, {"energy_eV": 300, "area_Å²": {"r²SCAN": 3.11, "LDA": 3.09, "PBE0": 3.11, "ωB97M-V": 3.12, "MP2": 3.09, "CCSD(T)": 3.11, "ZBL": 3.7, "Kr–C": 3.28, "Molière": 3.67}, "formulas'_errors_in_%_of_r²SCAN's_area": {"ZBL": 19.0, "Kr–C": 5.4, "Molière": 18.0}, "nuclear_stopping": {"Tc on Lu": {"energy_in_the_laboratory_eV": 468, "eV_Å²": {"r²SCAN": 669.0, "ZBL": 797.0}}, "Lu on Tc": {"energy_in_the_laboratory_eV": 836, "eV_Å²": {"r²SCAN": 1200.0, "ZBL": 1420.0}}}}, {"energy_eV": 1000, "area_Å²": {"r²SCAN": 1.86, "LDA": 1.85, "PBE0": 1.86, "ωB97M-V": 1.86, "MP2": 1.85, "CCSD(T)": 1.86, "ZBL": 2.1, "Kr–C": 1.9, "Molière": 2.22}, "formulas'_errors_in_%_of_r²SCAN's_area": {"ZBL": 13.2, "Kr–C": 2.4, "Molière": 19.2}, "nuclear_stopping": {"Tc on Lu": {"energy_in_the_laboratory_eV": 1560, "eV_Å²": {"r²SCAN": 1330.0, "ZBL": 1510.0}}, "Lu on Tc": {"energy_in_the_laboratory_eV": 2787, "eV_Å²": {"r²SCAN": 2380.0, "ZBL": 2700.0}}}}, {"energy_eV": 3000, "area_Å²": {"r²SCAN": 1.05, "LDA": 1.05, "PBE0": 1.05, "ωB97M-V": 1.05, "MP2": 1.05, "CCSD(T)": 1.05, "ZBL": 1.17, "Kr–C": 1.06, "Molière": 1.26}, "formulas'_errors_in_%_of_r²SCAN's_area": {"ZBL": 11.0, "Kr–C": 1.4, "Molière": 20.3}, "nuclear_stopping": {"Tc on Lu": {"energy_in_the_laboratory_eV": 4679, "eV_Å²": {"r²SCAN": 2260.0, "ZBL": 2510.0}}, "Lu on Tc": {"energy_in_the_laboratory_eV": 8361, "eV_Å²": {"r²SCAN": 4040.0, "ZBL": 4480.0}}}}]}, "electronic_states": {"about": "In r²SCAN. The screening is the energy as a share of the bare nuclei's repulsion. The spin is the excess of electrons with one spin over those with the other, or 2S. Where S² is well over S(S + 1), the determinant mixes several spin states, and its spin needn't be the true ground state's. Other methods' spins are given where their lowest configuration's differs. A dipole is positive if the second atom's end is. The next configuration's energy is over the lowest's, and is given only where one that was run lies within 1 eV. It has to differ in its numbers of σ, π, δ or φ electrons, or of doubly filled orbitals.", "values": [{"distance_Å": 0.35, "screening": 0.0813, "electrons": "40 σ, 47 π, 23 δ, 4 φ", "spin": 2, "S²": 2.01, "highest_filled_level_eV": -4.37, "dipole_D": -0.96, "spin_in_other_methods": {"Hartree–Fock": 4}, "next_configuration_eV": 0.03, "starts_tried": 25}, {"distance_Å": 0.4, "screening": 0.0635, "electrons": "40 σ, 48 π, 22 δ, 4 φ", "spin": 0, "S²": 1.01, "highest_filled_level_eV": -2.27, "dipole_D": -0.26, "spin_in_other_methods": {"LDA": 2, "PBE0": 2, "ωB97M-V": 2, "Hartree–Fock": 2, "MP2": 2, "CCSD(T)": 2}, "next_configuration_eV": 0.44, "starts_tried": 19}, {"distance_Å": 0.45, "screening": 0.05, "electrons": "42 σ, 48 π, 20 δ, 4 φ", "spin": 0, "S²": 0.0, "highest_filled_level_eV": -3.28, "dipole_D": -5.67, "starts_tried": 15}, {"distance_Å": 0.5, "screening": 0.039, "electrons": "42 σ, 48 π, 20 δ, 4 φ", "spin": 0, "S²": 0.0, "highest_filled_level_eV": -4.05, "dipole_D": -2.45, "starts_tried": 8}, {"distance_Å": 0.6, "screening": 0.0244, "electrons": "42 σ, 48 π, 20 δ, 4 φ", "spin": 0, "S²": 0.0, "highest_filled_level_eV": -4.36, "dipole_D": -0.22, "starts_tried": 5}, {"distance_Å": 0.7, "screening": 0.0161, "electrons": "42 σ, 48 π, 20 δ, 4 φ", "spin": 0, "S²": 0.0, "highest_filled_level_eV": -4.85, "dipole_D": 0.21, "starts_tried": 5}, {"distance_Å": 0.8, "screening": 0.0107, "electrons": "42 σ, 48 π, 20 δ, 4 φ", "spin": 0, "S²": 0.0, "highest_filled_level_eV": -5.89, "dipole_D": -0.07, "starts_tried": 5}, {"distance_Å": 0.9, "screening": 0.00705, "electrons": "42 σ, 48 π, 20 δ, 4 φ", "spin": 0, "S²": 0.0, "highest_filled_level_eV": -5.17, "dipole_D": -0.56, "starts_tried": 5}, {"distance_Å": 1.0, "screening": 0.00463, "electrons": "42 σ, 48 π, 20 δ, 4 φ", "spin": 0, "S²": 0.0, "highest_filled_level_eV": -4.65, "dipole_D": -0.76, "starts_tried": 6}, {"distance_Å": 1.1, "screening": 0.00304, "electrons": "42 σ, 48 π, 20 δ, 4 φ", "spin": 0, "S²": 0.0, "highest_filled_level_eV": -4.31, "dipole_D": -0.66, "starts_tried": 7}, {"distance_Å": 1.2, "screening": 0.00197, "electrons": "42 σ, 48 π, 20 δ, 4 φ", "spin": 0, "S²": 0.0, "highest_filled_level_eV": -4.11, "dipole_D": -0.34, "starts_tried": 15}, {"distance_Å": 1.3, "screening": 0.00126, "electrons": "42 σ, 48 π, 20 δ, 4 φ", "spin": 0, "S²": 0.0, "highest_filled_level_eV": -4.02, "dipole_D": 0.11, "starts_tried": 15}, {"distance_Å": 1.4, "screening": 0.000775, "electrons": "42 σ, 48 π, 20 δ, 4 φ", "spin": 0, "S²": 0.0, "highest_filled_level_eV": -3.64, "dipole_D": 0.61, "starts_tried": 14}, {"distance_Å": 1.5, "screening": 0.000451, "electrons": "42 σ, 48 π, 20 δ, 4 φ", "spin": 0, "S²": 0.0, "highest_filled_level_eV": -3.26, "dipole_D": 1.12, "next_configuration_eV": 0.99, "starts_tried": 15}, {"distance_Å": 1.6, "screening": 0.000241, "electrons": "42 σ, 48 π, 20 δ, 4 φ", "spin": 0, "S²": 0.0, "highest_filled_level_eV": -2.96, "dipole_D": 1.62, "spin_in_other_methods": {"Hartree–Fock": 2}, "next_configuration_eV": 0.31, "starts_tried": 16}, {"distance_Å": 1.8, "screening": 6.33e-06, "electrons": "43 σ, 48 π, 19 δ, 4 φ", "spin": 2, "S²": 2.01, "highest_filled_level_eV": -3.79, "dipole_D": 0.83, "spin_in_other_methods": {"Hartree–Fock": 4, "MP2": 0}, "next_configuration_eV": 0.75, "starts_tried": 17}, {"distance_Å": 2.0, "screening": -9.13e-05, "electrons": "44 σ, 48 π, 18 δ, 4 φ", "spin": 2, "S²": 2.15, "highest_filled_level_eV": -3.58, "dipole_D": 0.6, "spin_in_other_methods": {"Hartree–Fock": 4}, "next_configuration_eV": 0.21, "starts_tried": 22}]}, "convergence_with_the_basis": [{"distance_Å": 0.5, "r²SCAN_eV": {"double_zeta": 3457.4, "triple_zeta": 3431.4, "quadruple_zeta": 3424.6}, "triple_over_quadruple_in_%": 0.2}, {"distance_Å": 0.9, "r²SCAN_eV": {"double_zeta": 348.5, "triple_zeta": 344.4, "quadruple_zeta": 342.1}, "triple_over_quadruple_in_%": 0.7}, {"distance_Å": 1.4, "r²SCAN_eV": {"double_zeta": 24.55, "triple_zeta": 24.34, "quadruple_zeta": 24.05}, "triple_over_quadruple_in_%": 1.2}, {"distance_Å": 1.6, "r²SCAN_eV": {"double_zeta": 6.768, "triple_zeta": 6.633, "quadruple_zeta": 6.555}, "triple_over_quadruple_in_%": 1.2}], "against_VASP": {"about": "How close VASP's PAW files can come. These are other runs than those above: r²SCAN without spin and with Fermi smearing of 0.3 eV, for the pair and its atoms, so that both codes treat spin and occupations alike. The values are free energies. VASP had its PBE-made files, a cubic box of 11 Å and the stated cutoff. Its error is against PySCF with all electrons, and includes those of its frozen cores, its overlapping spheres, its cutoff and its box, and that of PySCF's basis. The box's reached 3.5% in tests with Cs, at 3 eV. VASP's error is given as a percentage only where the all-electron repulsion is over 3 eV. A null is a run that didn't converge or finish, as VASP's may not where its spheres overlap far.", "values": [{"distance_Å": 1.1, "all_electrons_eV": 119.0, "VASP_eV": {"Tc and Lu_3 at 400 eV": 31.96, "Tc_pv and Lu at 400 eV": 146.3, "Tc_sv_GW and Lu at 900 eV": 193.6}, "error_in_%": {"Tc and Lu_3 at 400 eV": -73.1, "Tc_pv and Lu at 400 eV": 23.0, "Tc_sv_GW and Lu at 900 eV": 62.8}}, {"distance_Å": 1.2, "all_electrons_eV": 70.01, "VASP_eV": {"Tc and Lu_3 at 400 eV": 17.01, "Tc_pv and Lu at 400 eV": 83.45, "Tc_sv_GW and Lu at 900 eV": 116.3}, "error_in_%": {"Tc and Lu_3 at 400 eV": -75.7, "Tc_pv and Lu at 400 eV": 19.2, "Tc_sv_GW and Lu at 900 eV": 66.1}}, {"distance_Å": 1.3, "all_electrons_eV": 40.25, "VASP_eV": {"Tc and Lu_3 at 400 eV": 8.302, "Tc_pv and Lu at 400 eV": 45.53, "Tc_sv_GW and Lu at 900 eV": 66.13}, "error_in_%": {"Tc and Lu_3 at 400 eV": -79.4, "Tc_pv and Lu at 400 eV": 13.1, "Tc_sv_GW and Lu at 900 eV": 64.3}}, {"distance_Å": 1.4, "all_electrons_eV": 21.95, "VASP_eV": {"Tc and Lu_3 at 400 eV": 3.272, "Tc_pv and Lu at 400 eV": 23.68, "Tc_sv_GW and Lu at 900 eV": 35.22}, "error_in_%": {"Tc and Lu_3 at 400 eV": -85.1, "Tc_pv and Lu at 400 eV": 7.9, "Tc_sv_GW and Lu at 900 eV": 60.4}}, {"distance_Å": 1.5, "all_electrons_eV": 10.75, "VASP_eV": {"Tc and Lu_3 at 400 eV": 0.298, "Tc_pv and Lu at 400 eV": 11.52, "Tc_sv_GW and Lu at 900 eV": 17.18}, "error_in_%": {"Tc and Lu_3 at 400 eV": -97.2, "Tc_pv and Lu at 400 eV": 7.2, "Tc_sv_GW and Lu at 900 eV": 59.8}}, {"distance_Å": 1.6, "all_electrons_eV": 4.001, "VASP_eV": {"Tc and Lu_3 at 400 eV": -1.548, "Tc_pv and Lu at 400 eV": 4.801, "Tc_sv_GW and Lu at 900 eV": 7.106}, "error_in_%": {"Tc and Lu_3 at 400 eV": -138.7, "Tc_pv and Lu at 400 eV": 20.0, "Tc_sv_GW and Lu at 900 eV": 77.6}}, {"distance_Å": 1.8, "all_electrons_eV": -2.253, "VASP_eV": {"Tc and Lu_3 at 400 eV": -3.563, "Tc_pv and Lu at 400 eV": -1.451, "Tc_sv_GW and Lu at 900 eV": -1.452}}, {"distance_Å": 2.0, "all_electrons_eV": -4.263, "VASP_eV": {"Tc and Lu_3 at 400 eV": -4.566, "Tc_pv and Lu at 400 eV": -3.927, "Tc_sv_GW and Lu at 900 eV": -4.021}}, {"distance_Å": 2.2, "all_electrons_eV": -4.731, "VASP_eV": {"Tc and Lu_3 at 400 eV": -4.851, "Tc_pv and Lu at 400 eV": -4.629, "Tc_sv_GW and Lu at 900 eV": -4.638}}, {"distance_Å": 2.4, "all_electrons_eV": -4.466, "VASP_eV": {"Tc and Lu_3 at 400 eV": -4.505, "Tc_pv and Lu at 400 eV": -4.414, "Tc_sv_GW and Lu at 900 eV": -4.414}}]}, "notes_on_the_results": {"doubts": ["r²SCAN's lowest free Tc atom has a hybrid of s and dz², where Hartree–Fock's and CCSD(T)'s is d⁵s². So their curves end in unlike atoms, and r²SCAN's last few eV are less sure, as are the formulas' errors against them.", "At 1.8 Å a coupled-cluster amplitude is over 0.25, so one determinant describes the pair poorly, and MP2 and CCSD(T) are less sure there.", "At 1.3, 1.4, 1.5, 1.6, 1.8 Å MP2 is over 1.5 eV and over 10% from CCSD(T), so its second order isn't enough there."]}, "run_times": ["a free atom's levels in PySCF, in r²SCAN and then Hartree–Fock, to choose its frozen core, 2 runs (1 atoms): 6 to 18 s each on 16 vCPUs (AMD EPYC).", "all-electron runs of a free atom in PySCF: a search of its configurations in r²SCAN, and then LDA, PBE0, ωB97M-V, Hartree–Fock, MP2 and CCSD(T), 2 runs (1 atoms): 128 to 193 s each on 16 vCPUs (AMD EPYC).", "all-electron runs of the pair at each distance in PySCF: a search of its configurations in r²SCAN, and then LDA, PBE0, ωB97M-V, Hartree–Fock, MP2 and CCSD(T) (2 atoms): 15,387 s on 32 vCPUs (Intel Xeon).", "a search of the pair's configurations, in all-electron Hartree–Fock in PySCF (2 atoms): 6,554 s on 32 vCPUs (Intel Xeon).", "all-electron runs of a free atom in PySCF, from each high-spin filling of its s and d orbitals: r²SCAN, LDA, PBE0, ωB97M-V, Hartree–Fock, MP2 and CCSD(T), 2 runs (1 atoms): 280 to 650 s each on 16 vCPUs (AMD EPYC, Intel Xeon).", "all-electron runs of the pair in PySCF, in each method, from its free atoms' Hartree–Fock orbitals (2 atoms): 4,581 s on 16 vCPUs (Intel Xeon).", "all-electron r²SCAN single points without spin in PySCF, of the pair and its atoms (2 atoms): 614 s on 16 vCPUs (AMD EPYC)."]}